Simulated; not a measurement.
{"material": "ZnO with Li on 8.33% of the cation sites and In on 8.33% of the cation sites, stress-free", "series": ["ZnO with 4 Li on cation sites and 4 X on cation sites, in a cell of 48 formula units, stress-free: the element X changes", "ZnO with n Li on cation sites and n In on cation sites, in a cell of 48 formula units, stress-free: the number n changes"], "method": "Plane-wave PAW DFT in our DFT code, with static nuclei, in a neutral periodic cell of 48 formula units, Zn40Li4In4O48. Structures were searched with the learned potential PET-MAD, which also proposed the steps, and relaxed on r²SCAN+rVV10's forces at the k-point (¼, ¼, ¼). Values in r²SCAN, PBEsol and LDA are each relaxed again in that functional, on its own lattice, and HSE06's are single points on the r²SCAN+rVV10 structures. Energies, gaps and charges are taken on four k-points that include Γ, after a search for lower electronic states, which also tries spin in the main method, and in the others if the gap is narrow. A gap is between the last filled and the first empty level there, a defect's included. The smooth cutoff is centred at 570 eV, or 510 eV in HSE06. The cell's size and c/a are free, and it keeps its hexagonal or cubic shape. The cations are in one fixed quasi-random arrangement. Coordinations are Hoppe's effective ones, with their weighted bond lengths. The layered structure is the wurtzite's own cell, relaxed with each column's mean buckling held at zero, so it needn't be a minimum. Rock salt and zinc blende have a quasi-random arrangement of their own. Two cells' levels are lined up by the mean electrostatic potential at their O atoms. There is no vibrational, surface or interface energy.", "known_errors": ["The checks against measurements give mean differences, for r²SCAN+rVV10 unless another method is named. Our marks were set beforehand. A value's is in brackets, and changes between compositions or stresses have to be within 50% of their size, with 80% going the right way.", "The lattice constant a, against AlScN and GaScN films: 0.8% off on 13 values (mark 1%); the changes are 31% off; 9 of 9 go the right way. This met our marks.", "The ratio c/a, against AlScN, AlBN, GaScN and ZnMgO films: 0.9% off on 20 values (mark 1.5%); the changes are 33% off; 12 of 12 go the right way. This met our marks.", "The HSE06 gap, against AlScN, AlBN, AlYN and ZnMgO films: 12% off on 13 values (mark 10%); the changes are 39% off; 7 of 8 go the right way. This missed our marks.", "The dopant's share past which rock salt is lower than wurtzite, against where it first appears in films: 33% off on 4 values (mark 25%). This missed our marks. It's 49% against 35 to 40% in AlScN, 37% against 58% in ZnMgO, and 19% against 30% in AlCrN.", "Other dopants weren't checked, nor the effects of vacancies or strain.", "VASP's r²SCAN+rVV10 differs by 1% on 7 energies (of 339 meV per formula unit on average).", "In undoped crystals, on 33 energies (of 350 meV per formula unit on average), the differences from the RPA are 3% for r²SCAN+rVV10, 5% for r²SCAN, 9% for PBEsol, 6% for LDA and 4% for HSE06.", "A doped cell's stress-free phases are searched twice, the second time harder. So a lower form may remain.", "Another quasi-random arrangement of the dopants changed 36 energies between phases by 5% on average, and 27 meV per formula unit at most."], "energy_over_the_wurtzite_phase_meV_per_formula_unit": {"layered hexagonal (held flat)": {"r²SCAN+rVV10": 62.9, "r²SCAN": 72.7, "PBEsol": 77.5, "LDA": 77.4, "HSE06": 82.4, "methods_agree_on_the_sign": "yes"}, "rock salt": {"r²SCAN+rVV10": 62.8, "r²SCAN": 114.0, "PBEsol": 133.8, "LDA": 120.4, "HSE06": 168.6, "methods_agree_on_the_sign": "yes"}, "zinc blende": {"r²SCAN+rVV10": 10.3, "r²SCAN": 10.6, "PBEsol": 6.8, "LDA": 5.7, "HSE06": 14.1, "methods_agree_on_the_sign": "yes"}}, "lowest_of_these": {"r²SCAN+rVV10": "wurtzite", "r²SCAN": "wurtzite", "PBEsol": "wurtzite", "LDA": "wurtzite", "HSE06": "wurtzite"}, "changes": {"from": "ZnO, stress-free", "the layered hexagonal (held flat) phase's energy over the wurtzite phase's, in meV per formula unit": {"r²SCAN+rVV10": -44.7, "r²SCAN": -46.1, "PBEsol": -44.2, "LDA": -47.0, "HSE06": -48.8, "methods_agree_on_the_sign": "yes"}, "the rock salt phase's energy over the wurtzite phase's, in meV per formula unit": {"r²SCAN+rVV10": -88.9, "r²SCAN": -91.9, "PBEsol": -90.4, "LDA": -96.3, "HSE06": -94.8, "methods_agree_on_the_sign": "yes"}, "the zinc blende phase's energy over the wurtzite phase's, in meV per formula unit": {"r²SCAN+rVV10": -7.1, "r²SCAN": -7.4, "PBEsol": -7.2, "LDA": -7.5, "HSE06": -8.8, "methods_agree_on_the_sign": "yes"}, "the wurtzite phase's gap, in eV": {"r²SCAN+rVV10": -0.3, "r²SCAN": -0.31, "PBEsol": -0.23, "LDA": -0.29, "HSE06": -0.45, "methods_agree_on_the_sign": "yes"}, "the wurtzite phase's last filled and first empty levels, in eV": {"HSE06": [0.14, -0.3]}}, "phases": {"wurtzite": {"search": "PET-MAD relaxed 51 starts, of which 51 kept this phase, and r²SCAN+rVV10 refined 2.", "r²SCAN+rVV10": {"a_A": 3.257, "c_A": 5.167, "c_over_a": 1.586, "mean_u": 0.3867, "least_and_most_buckling_of_a_column_A": [0.3, 0.64], "volume_per_cation_site_A3": 23.74, "by_element": {"Zn": {"coordination": 3.9, "bond_A": 1.966, "bader_charge_e": 1.28}, "Li": {"coordination": 3.8, "bond_A": 1.967, "bader_charge_e": 0.89}, "In": {"coordination": 4.1, "bond_A": 2.068, "bader_charge_e": 1.84}, "O": {"coordination": 4.0, "bond_A": 1.977, "bader_charge_e": -1.3}}}, "r²SCAN": {"a_A": 3.267, "c_A": 5.19}, "PBEsol": {"a_A": 3.26, "c_A": 5.196}, "LDA": {"a_A": 3.218, "c_A": 5.13}, "gap_eV": {"r²SCAN+rVV10": 0.91, "r²SCAN": 0.95, "PBEsol": 0.49, "LDA": 0.52, "HSE06": 2.12}}, "layered hexagonal (held flat)": {"r²SCAN+rVV10": {"a_A": 3.434, "c_A": 4.468, "c_over_a": 1.301, "mean_u": 0.5, "least_and_most_buckling_of_a_column_A": [0.0, 0.0], "volume_per_cation_site_A3": 22.82, "by_element": {"Zn": {"coordination": 4.3, "bond_A": 2.021, "bader_charge_e": 1.31}, "Li": {"coordination": 4.1, "bond_A": 2.045, "bader_charge_e": 0.9}, "In": {"coordination": 4.8, "bond_A": 2.095, "bader_charge_e": 1.89}, "O": {"coordination": 4.4, "bond_A": 2.031, "bader_charge_e": -1.32}}}, "r²SCAN": {"a_A": 3.441, "c_A": 4.493}, "PBEsol": {"a_A": 3.435, "c_A": 4.503}, "LDA": {"a_A": 3.394, "c_A": 4.442}, "gap_eV": {"r²SCAN+rVV10": 1.01, "r²SCAN": 1.06, "PBEsol": 0.58, "LDA": 0.65, "HSE06": 2.19}, "last_filled_and_first_empty_levels'_shifts_from_the_wurtzite_phase_eV": {"HSE06": [0.06, 0.13]}}, "rock salt": {"search": "PET-MAD relaxed 51 starts, of which 51 kept this phase, and r²SCAN+rVV10 refined 2.", "r²SCAN+rVV10": {"a_A": 4.279, "volume_per_cation_site_A3": 19.59, "by_element": {"Zn": {"coordination": 5.9, "bond_A": 2.128, "bader_charge_e": 1.33}, "In": {"coordination": 6.0, "bond_A": 2.157, "bader_charge_e": 1.92}, "Li": {"coordination": 5.7, "bond_A": 2.174, "bader_charge_e": 0.91}, "O": {"coordination": 5.9, "bond_A": 2.135, "bader_charge_e": -1.34}}}, "r²SCAN": {"a_A": 4.293}, "PBEsol": {"a_A": 4.29}, "LDA": {"a_A": 4.239}, "gap_eV": {"r²SCAN+rVV10": 1.58, "r²SCAN": 1.58, "PBEsol": 0.92, "LDA": 1.13, "HSE06": 2.74}, "last_filled_and_first_empty_levels'_shifts_from_the_wurtzite_phase_eV": {"HSE06": [-0.13, 0.49]}}, "zinc blende": {"search": "PET-MAD relaxed 51 starts, of which 51 kept this phase, and r²SCAN+rVV10 refined 2.", "r²SCAN+rVV10": {"a_A": 4.562, "volume_per_cation_site_A3": 23.73, "by_element": {"Zn": {"coordination": 4.0, "bond_A": 1.965, "bader_charge_e": 1.28}, "In": {"coordination": 4.0, "bond_A": 2.058, "bader_charge_e": 1.81}, "Li": {"coordination": 3.9, "bond_A": 1.961, "bader_charge_e": 0.89}, "O": {"coordination": 4.0, "bond_A": 1.975, "bader_charge_e": -1.29}}}, "r²SCAN": {"a_A": 4.577}, "PBEsol": {"a_A": 4.572}, "LDA": {"a_A": 4.513}, "gap_eV": {"r²SCAN+rVV10": 0.92, "r²SCAN": 0.97, "PBEsol": 0.51, "LDA": 0.55, "HSE06": 2.11}, "last_filled_and_first_empty_levels'_shifts_from_the_wurtzite_phase_eV": {"HSE06": [-0.05, -0.06]}}}, "r²SCAN+rVV10_structure_of_the_wurtzite_phase": {"cell_A": [[9.772, 0.0, 0.0], [0.0, 11.284, 0.0], [0.0, 0.0, 10.335]], "fractional_positions": {"Zn": "0.9982 0.9990 0.9953; 0.1677 0.2462 0.9986; 0.0039 0.1602 0.2521; 0.1672 0.4081 0.2520; 0.0012 0.9978 0.5009; 0.1684 0.2410 0.5029; 0.0019 0.1641 0.7491; 0.1685 0.4144 0.7550; 0.0038 0.5032 0.9955; 0.1596 0.7581 0.9884; 0.0016 0.6728 0.2600; 0.1673 0.9267 0.2562; 0.9981 0.5007 0.5119; 0.1667 0.7589 0.5080; 0.0030 0.6686 0.7486; 0.1722 0.9186 0.7424; 0.3365 0.0009 0.9927; 0.5024 0.2445 0.9934; 0.3334 0.1645 0.2514; 0.4988 0.4032 0.2490; 0.5007 0.2408 0.5053; 0.3375 0.1660 0.7453; 0.3367 0.4928 0.9884; 0.5016 0.7598 0.9832; 0.4988 0.9324 0.2524; 0.4945 0.7624 0.5136; 0.4971 0.9214 0.7468; 0.8306 0.2394 0.9909; 0.6638 0.1565 0.2462; 0.6646 0.9989 0.4977; 0.8318 0.2436 0.5085; 0.6610 0.1654 0.7523; 0.8319 0.4139 0.7599; 0.6614 0.4976 0.9845; 0.8341 0.7561 0.9913; 0.8340 0.9243 0.2466; 0.6689 0.4962 0.5202; 0.8363 0.7553 0.5111; 0.6621 0.6671 0.7518; 0.8301 0.9207 0.7546", "Li": "0.3340 0.0028 0.5006; 0.5007 0.4127 0.7582; 0.3324 0.6690 0.7565; 0.6660 0.9991 0.9975", "In": "0.3266 0.6688 0.2199; 0.3369 0.5011 0.5131; 0.8370 0.4106 0.2446; 0.6683 0.6740 0.2557", "O": "0.0011 0.0001 0.1878; 0.1644 0.2475 0.1912; 0.9979 0.1669 0.4419; 0.1613 0.4154 0.4436; 0.9986 0.9992 0.6906; 0.1658 0.2507 0.6920; 0.0020 0.1664 0.9402; 0.1652 0.4147 0.9467; 0.0087 0.5062 0.1936; 0.1515 0.7618 0.1874; 0.9997 0.6654 0.4481; 0.1658 0.9179 0.4420; 0.9986 0.4980 0.6999; 0.1686 0.7488 0.6948; 0.9985 0.6667 0.9413; 0.1667 0.9207 0.9362; 0.3307 0.0014 0.1857; 0.5017 0.2439 0.1886; 0.3340 0.1716 0.4381; 0.5092 0.4158 0.4401; 0.3334 0.0027 0.6875; 0.5010 0.2518 0.6909; 0.3320 0.1680 0.9389; 0.5002 0.4119 0.9462; 0.3341 0.4879 0.1956; 0.5034 0.7630 0.1863; 0.3338 0.6711 0.4300; 0.5008 0.9169 0.4390; 0.3323 0.5025 0.7080; 0.4972 0.7496 0.6988; 0.3310 0.6661 0.9878; 0.5001 0.9208 0.9365; 0.6680 0.9961 0.1881; 0.8347 0.2390 0.1877; 0.6693 0.1672 0.4376; 0.8335 0.4158 0.4458; 0.6679 0.0007 0.6867; 0.8339 0.2500 0.6966; 0.6662 0.1637 0.9403; 0.8357 0.4147 0.9571; 0.6604 0.4996 0.1897; 0.8413 0.7528 0.1888; 0.6654 0.6650 0.4545; 0.8337 0.9148 0.4385; 0.6696 0.4995 0.7046; 0.8323 0.7503 0.6983; 0.6670 0.6666 0.9490; 0.8338 0.9183 0.9421"}}, "run_times": ["one phase's search with PET-MAD, and its r²SCAN+rVV10 relaxations in our DFT code, 6 runs (96 atoms): 55 to 145 s each on 8 vCPUs (AMD EPYC, Intel Xeon).", "one route's r²SCAN+rVV10 relaxations and elastic bands in our DFT code, with starts and steps from PET-MAD (96 atoms): 419 s on 8 vCPUs (AMD EPYC).", "r²SCAN+rVV10 single points in our DFT code, with a search for lower electronic states and Bader charges (96 atoms): 1,186 s on 8 vCPUs (AMD EPYC).", "the phases, bands and saddle relaxed again in r²SCAN, in our DFT code, with steps from PET-MAD (96 atoms): 447 s on 8 vCPUs (Intel Xeon).", "r²SCAN single points in our DFT code, with a search for lower electronic states (96 atoms): 90 s on 8 vCPUs (AMD EPYC).", "the phases, bands and saddle relaxed again in PBEsol, in our DFT code, with steps from PET-MAD (96 atoms): 525 s on 8 vCPUs (Intel Xeon).", "PBEsol single points in our DFT code, with a search for lower electronic states (96 atoms): 419 s on 8 vCPUs (AMD EPYC).", "the phases, bands and saddle relaxed again in LDA, in our DFT code, with steps from PET-MAD (96 atoms): 469 s on 8 vCPUs (Intel Xeon).", "LDA single points in our DFT code, with a search for lower electronic states (96 atoms): 374 s on 8 vCPUs (AMD EPYC).", "HSE06 single points in our DFT code, with a search for lower electronic states (96 atoms): 105 s on one H100."]}